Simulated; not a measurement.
{"material": "amorphous In₆₁Si₂₁Ga₁₁W₇ oxide", "nominal_atomic_percent": {"Ga": 4.06, "In": 22.51, "O": 63.1, "Si": 7.75, "W": 2.58}, "how_its_cells_were_made": "The learned potential PET-MAD-S 1.6 cooled 6 melts of about 98 atoms (starting temperature 3200 to 3900 K) at 70 to 87 K/ps, with its pressure corrected to DFT's, to 45% of their starting temperature, and then to 300 K in a few ps. VASP, in r²SCAN+rVV10 without spin, then relaxed each glass's atoms and volume at 0 K. Springs kept the hot anions from pairing. So fast a quench leaves more disorder than a real glass has, and the composition may really crystallise or unmix.", "cells": 5, "density": {"method": "The volume that VASP's r²SCAN+rVV10 gave after the learned potential's quench.", "known_error": "It was 4% from the measured density (root mean square) in 45 oxide glasses and dense films.", "g_per_cm3": 5.95}, "thermal_conductivity": {"method": "Calculated by the harmonic theory of Allen and Feldman, in r²SCAN+rVV10 without spin, by our plane-wave PAW DFT code. That relaxed each cell's atoms again at its volume, to 0.003 eV/Å, and found its force constants by perturbation theory, at 500 eV and Γ. They were interpolated to 4×4×4 wavevectors, with the long-ranged forces of the Born charges. A mode's diffusivity sums its couplings to the others by the heat flux, and we gave that sum's delta function a Gaussian's standard deviation of 1.1 to 1.2 meV, which is four spacings of the lower half of the modes. The modes have Bose–Einstein statistics, and the structure is frozen at every temperature. Anharmonicity, the long free paths of sound waves, any electrons' heat and a film's interfaces are left out.", "known_error": "It usually reads low, and it failed its check on films. For about 55 bulk oxide glasses at room temperature, it gave a median 0.8 of the measured value, and 0.65 to 1.1 for eight in ten. About a quarter of those were measured as diffusivities, which we multiplied by our own heat capacities. For 19 oxide and nitride films the median was 0.8 too, but that range was 0.5 to 1.6, and it predicted the changes between one laboratory's films no better than assuming none. In–Zn and In–Ga–Zn oxides read 0.45 to 0.75, and no oxide of Hf or Zr could be checked. Other temperatures are nearly unchecked, and the cold values can be much lower still, as Si₃N₄'s was at 100 K.", "numerical_tests": "In tests on three to fourteen oxide cells each, other k-points, a higher cutoff or HSE06 moved the value at 300 K by under 2%. Twice the atoms moved Al₂O₃'s by 2%, and SiO₂'s by −1 ± 8%. VASP's force constants, with our own sum, agreed within 3% in two cells.", "cautions": ["Some of these results are doubtful; see the notes after them."], "at_300_k_w_per_m_k": 0.677, "its_standard_error_over_the_cells": 0.02, "by_cell_at_300_k_w_per_m_k": {"1": 0.693, "2": 0.709, "3": 0.607, "4": 0.687, "5": 0.691}, "thermal_diffusivity_at_300_k_mm2_per_s": 0.284, "by_temperature_w_per_m_k": {"100 K": 0.393, "150 K": 0.509, "200 K": 0.586, "250 K": 0.64, "300 K": 0.677, "400 K": 0.725, "500 K": 0.752, "600 K": 0.769}, "notes_on_the_results": {"cautions": ["In cell 4, some interpolated modes away from Γ are imaginary, and are left out."]}}, "minimum_thermal_conductivity": {"method": "Cahill and Pohl's formula, for comparison, with the speeds of sound from Voigt's averages of VASP's r²SCAN+rVV10 elastic constants. For those a learned potential proposed how the ions follow a strain.", "known_error": "For about 75 oxides and nitrides, the value at 300 K was a median 1.0 times the measured one, and 0.7 to 1.6 for eight in ten. Such cells' Young's moduli average about a fifth under the measured ones, so the speeds are probably a tenth low.", "longitudinal_and_transverse_speeds_km_per_s": [5.0, 2.54], "at_300_k_w_per_m_k": 0.92, "at_high_temperature_w_per_m_k": 1.0}, "thermodynamics": {"method": "Our harmonic sums over the same r²SCAN+rVV10 modes of our DFT code, at constant volume.", "known_error": "They weren't checked against measurements. They leave out anharmonicity, expansion, the glass transition and the configurational entropy.", "heat_capacity_j_per_g_k": {"100 K": 0.175, "150 K": 0.255, "200 K": 0.317, "250 K": 0.364, "300 K": 0.401, "400 K": 0.449, "500 K": 0.478, "600 K": 0.496}, "vibrational_entropy_at_300_k_j_per_k_and_mole_of_atoms": 20.0, "zero_point_energy_mev_per_atom": 73.0}, "vibrations": {"method": "Our sums over the same harmonic r²SCAN+rVV10 modes and Allen–Feldman diffusivities of our DFT code, with the cells pooled. A participation ratio is 1 where all atoms share a mode's energy equally.", "known_error": "They weren't checked against measurements. In four cells of various glasses, VASP's wavenumbers agreed within about 5 cm⁻¹ (root mean square). So small a cell describes the lowest band poorly, and overstates a localised mode's participation ratio.", "columns": ["per cent of the modes", "their mean diffusivity in mm²/s", "per cent of the conductivity at 300 K", "their mean participation ratio at Γ", "per cent of the infrared intensity at Γ, by the Born charges of every cell"], "by_wavenumber_per_cm": {"0 to 100": [10.3, 0.525, 25.7, 0.24, 1.1], "100 to 200": [19.1, 0.368, 32.4, 0.33, 6.4], "200 to 300": [15.7, 0.248, 16.6, 0.38, 10.7], "300 to 400": [12.2, 0.189, 8.9, 0.29, 10.6], "400 to 500": [11.6, 0.192, 7.3, 0.26, 15.1], "500 to 600": [10.8, 0.179, 5.4, 0.24, 13.4], "600 to 700": [6.6, 0.126, 1.9, 0.11, 8.2], "700 to 800": [2.7, 0.068, 0.3, 0.06, 5.9], "800 to 900": [5.1, 0.108, 0.8, 0.08, 13.1], "900 to 1000": [4.2, 0.109, 0.5, 0.08, 10.0], "1000 to 1100": [1.7, 0.1, 0.1, 0.05, 5.2], "1100 to 1200": [0.1, 0.059, 0.0, null, 0.0], "1200 to 1300": [0.1, 0.013, 0.0, 0.02, 0.3]}}, "dielectric_response": {"method": "Perturbation theory in r²SCAN+rVV10 by our DFT code, on a shifted 2×2×2 mesh, with the ions' part from the harmonic modes at Γ. One soft mode can dominate that part in a cell, so these are medians over every cell.", "known_error": "These weren't themselves checked against measurements. In 356 oxide cells both constants were a median 2% above those of a method in VASP, whose static constant erred by about 25% against measured oxides. That one was 1.6 to 1.8 times too high for five of nine films with much La or Zr, and only 0.4 to 0.6 of the four highest measured constants, those of Nb₂O₅, SrTa₂O₆, LaLuO₃ and a bismuth borate.", "electronic_dielectric_constant": 3.85, "static_dielectric_constant": 13.4, "mean_born_charges_e": {"Ga": 3.06, "In": 3.33, "O": -2.04, "Si": 3.31, "W": 5.87}}, "notes_on_the_results": {"remarks": ["One melt gave no relaxation. The relaxation stalled."]}, "run_times": ["r²SCAN+rVV10 relaxation, perturbation theory with a field and Allen–Feldman sums in our DFT code, 5 runs (97 to 98 atoms): 500 to 640 s each on 16 vCPUs (AMD EPYC)."]}